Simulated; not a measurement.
{"formula": "LiScSi2O6", "space_group": "C2/c", "property": "band gap", "method": {"name": "HSE06, without phonons or spin–orbit coupling, but for the values that name the coupling", "program": "dft"}, "notes": ["HSE06's band edges were sought on its k-mesh, at points where the ground state's bands lie at or near their edges, and where its own levels pointed to a narrower gap. So a place that symmetry doesn't fix is usually taken from those bands, and is only rough.", "Coordinates of k are in the reciprocal axes of the conventional cell."], "values": {"band_gap_eV": 7.08, "gap_type": "indirect", "valence_top_at": "zone-boundary point k = (1, 0, 0)", "conduction_bottom_at": "zone-boundary point k = (0, 0, 0.5)", "least_direct_gap_eV": 7.2, "least_direct_gap_at": "near k = (0.17, 0.08, −0.51)", "band_gap_with_spin_orbit_eV": 7.08}, "structure": {"cell": {"a": 9.783, "b": 8.986, "c": 5.359, "beta": 110.36}, "sites": [["Li", "4e", 0, 0.2545, 0.25], ["Sc", "4e", 0, 0.6065, 0.25], ["Si", "8f", 0.2002, 0.0866, 0.7225], ["O", "8f", 0.1212, 0.4159, 0.1583], ["O", "8f", 0.1279, 0.2483, 0.6499], ["O", "8f", 0.1455, 0.0102, 0.948]], "relaxed_in": "r²SCAN", "starting_structure": "a measured one from the Crystallography Open Database"}, "ground_state": {"method": "r²SCAN", "program": "dft", "energy_above_hull_meV_per_atom": 0, "band_gap_eV": 5.64, "magnetic_order": "none"}, "notes_on_the_results": {"notes": ["Spin–orbit coupling doesn't change the gap in r²SCAN on this structure, and so is taken not to change HSE06's."], "on_the_method": {"known_error": "In our tests on 19 crystals other than halides to which it gave over 6 eV, HSE06 missed the measured gap, mostly an edge of absorption, by 0.65 eV on average, and was usually too narrow."}}, "run_times": {"this_property": ["HSE06 single point with band energies (20 atoms, 30 k-points, bands at 7 k-points): 19 s on 16 vCPUs (AMD EPYC).", "r²SCAN+SOC single point with band energies (20 atoms, 45 k-points, with a search for the band edges over many further k-points): 11 s on 16 vCPUs (AMD EPYC).", "Together these used 8.0 vCPU-minutes.", "Of these, the runs added for a study of the band edges with spin–orbit coupling (methods run: r²SCAN+SOC) used 2.9 vCPU-minutes.", "A calculation may also rest on runs that weren't added for it."]}}